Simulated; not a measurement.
{"property": "core-level binding energies and their shifts (XPS)", "surface": "Ru(0001), with a quarter layer of O in hcp hollows (2×2)", "species": "HfF4 (hafnium tetrafluoride), adsorbed whole. Its Hf is bonded to 1 O of the surface; 2 of its F are each bonded to 1 Ru of the surface.", "structure_from": "r²SCAN+rVV10 in our DFT code relaxed it, after a search with a learned potential. It's the lowest structure found in which the adsorbate stays whole, and its reactions, which may lead lower, weren't searched for. In that functional it lies at -1.58 eV from the clean slab and the free adsorbate.", "series": ["Core levels after adsorption of compounds of Hf on Ru(0001), with a quarter layer of O in hcp hollows (2×2), changing the ligands", "Core levels after adsorption of the compounds MF4 on Ru(0001), with a quarter layer of O in hcp hollows (2×2), changing the central atom M", "Core levels after adsorption of HfF4 on metals with adsorbed O, changing the metal, with its usual cover of O", "Core levels after adsorption of HfF4 on the metals, nitrides and oxides that meet in selective deposition, changing the surface", "Core levels after adsorption of HfF4 on Ru(0001), changing how the surface is ended"], "slab": "The slab was cut from the bulk crystal, with 4 atomic layers. The lowest 2 are held at the bulk's places. Here its cell has 64 Ru, 4 O, Hf and 4 F in all, on 1.01 nm², which makes 0.99 of the added species per nm².", "definition": "A binding energy is the energy that takes one electron out of that atom's core shell, with the other electrons relaxed and the nuclei held, as in the main line of an X-ray photoelectron spectrum (XPS). It counts from the Fermi level. For a shift from a gas, the clean face's work function is added. A shift is this line less the other, so that a positive one is a higher binding energy. Its initial-state part is the change in the depth of the shell's Kohn–Sham level without a hole, and its final-state part is the rest, which is negative where the hole is better screened. Satellites, multiplets and vibrations are left out.", "method": "Plane-wave PAW DFT in VASP 6.6.1, in r²SCAN, RPBE and PBEsol, all on that one structure, with a cutoff of 450 eV, real-space projectors, Gaussian smearing of 0.15 eV, a shifted 3×3 mesh, and the Coulomb kernel cut off across the vacuum. The PAW files are Ru, O, Hf_sv_GW and F. Each energy is the difference of two self-consistent total energies, with and without the hole (ΔSCF). The hole is spherical and has no spin, and the rest of the core is frozen. The runs have no spin. The electron goes to the Fermi level. Our own classical correction, for a charge and its mirror image with the calculated dipole, takes out the repulsion of the hole's periodic images. Charges are Bader's, from critic2, and count the hole's own. They're only a rough guide to a shift, since a hole makes its atom's basin swell, and the border between two atoms of one element moves easily. So a species' gain of Bader electrons overstates what the hole draws from the slab, most of all where its atom is bonded to the surface. A bond here is a distance within about 0.4 Å of the sum of two covalent radii.", "scale": "The calculation gives only differences, so each functional is made to match one measured line of each element, which no shift depends on: Hf 4f7/2 at 14.2 eV from the Fermi level in hafnium (as given by the X-Ray Data Booklet); F 1s at 694.31 eV in HF gas (as given by Beach, 1985); Ru 3d5/2 at 280 eV from the Fermi level in ruthenium (as given by the X-Ray Data Booklet); O 1s at 539.9 eV in H2O gas (as given by Ozaki et al., 2016).", "known_errors": "Our lab check was on faces of metals, clean and with atoms or small molecules. r²SCAN missed 19 measured shifts of the substrate's own top atoms by 0.07 eV on average, or 20% of their mean size (RPBE by 0.06 eV and PBEsol by 0.06 eV), and by 0.1 at most, and had the right sign in 15 of the 15 of 0.2 eV or more. It missed 34 binding energies by 0.20 eV on average, or 0.05% (RPBE by 0.26 eV and PBEsol by 0.27 eV), and by 0.7 at most. In a change of those from one species or surface to another it missed by 0.29 eV, or 23% of the changes' mean size. That met our own marks. It had no case like this one, with such a species on this sort of substrate, so these values' errors may be larger. A transition metal's own line in a compound is less sure: r²SCAN missed 6 measured shifts of Ti, Cr, Fe and Co between gases by 0.45 eV on average, or 18% (HSE06 by 0.30 eV). The scale of Hf is set in a metallic crystal, and carries over to other materials less well. On such scales r²SCAN's binding energies of gases were off from measurements by -0.1 to +0.1 eV for Sn, -1.2 to -0.3 eV for Ti, -1.1 to -0.3 eV for Cr, +0.3 to +0.4 eV for Fe and +0.2 to +0.9 eV for Co (at most 0.3%), and no other element was tested. A distance between such a line and another element's has that error too, and shifts between like compounds should be surer. On the molecules by which we chose the PAW files, r²SCAN's shifts differed on average from those of all-electron PySCF, whose whole core relaxes, by 0.04 eV for Hf (2%; 3 molecules; 0.25 eV in the final-state part alone), 0.03 eV for F (3%; 8 molecules; 0.01 eV in the final-state part alone), 0.34 eV for Ru (5%; 3 molecules; 0.07 eV in the final-state part alone) and 0.03 eV for O (2%; 8 molecules; 0.05 eV in the final-state part alone). In tests on Al, Cu or Ru, a line moved by 0.02 eV on average and 0.07 at most with the holes twice as far apart, at the same coverage (6 holes, in PBEsol); by 0.01 eV on average and 0.02 at most with a finer k-mesh (6 holes, in PBEsol); by 0.04 eV on average and 0.14 at most with a cutoff of 600 eV and exact projectors (6 holes, in r²SCAN). At the top of a tall species the holes' distance moved one by 0.11 eV. No thicker slab of a metal was tested. No shift of a surface species from a free molecule was checked against measurements, and such a one also has the error of the face's vacuum level. The lines are for this coverage, and include the field of the species in the other cells. In three PBEsol tests outside metals, a quarter of the coverage moved a line by 0.14 to 0.37 eV, or 14 to 27% of the species' change to the vacuum level. A line also depends on its structure: bonds 0.02 Å shorter moved one molecule's Hf 4f by 0.22 eV.", "substrate": {"about": "Its own lines are of a hole in a supercell of 96 atoms of the bulk crystal, at the slab's calculated lattice. The scales' crystals have lattices of their own, so even a pure metal's line can differ a little from the one that sets its scale.", "binding_energy_eV": {"Ru 3d5/2": {"r²SCAN": 279.99, "RPBE": 280.0, "PBEsol": 279.99}}, "clean_face's_work_function_eV": {"r²SCAN": 5.21, "RPBE": 5.02, "PBEsol": 5.3}, "work_function_with_the_species_in_r²SCAN_eV": 5.88}, "lines": [{"line": "Hf 4f7/2", "atom": "Hf1", "which_is": "Hf in HfF4, bonded to 4 F, and to O of the surface", "atoms_like_it_with_itself": 1, "bond_lengths_ang": {"F": [1.89, 1.9, 2.03, 2.03], "surface O": [2.17]}, "height_over_the_clean_face's_outermost_heavy_atom_ang": 1.6, "binding_energy_eV": {"r²SCAN": 16.51, "RPBE": 16.32, "PBEsol": 16.17}, "shifts": [{"from": "free HfF4's Hf bonded to 4 F", "eV": {"r²SCAN": -3.49, "RPBE": -3.46, "PBEsol": -3.38}, "initial-state_part_in_r²SCAN_eV": -0.41, "final-state_part_in_r²SCAN_eV": -3.08}], "in_r²SCAN": {"bader_charge_without_and_with_the_hole_e": [2.67, 2.72], "species'_gain_of_bader_electrons_with_the_hole": 0.7, "correction_for_the_hole's_images_already_included_eV": -0.03}}, {"line": "F 1s", "atom": "F2", "which_is": "F in HfF4, bonded to Hf, and to Ru of the surface", "atoms_like_it_with_itself": 2, "bond_lengths_ang": {"Hf": [2.03], "surface Ru": [2.36]}, "height_over_the_clean_face's_outermost_heavy_atom_ang": 1.1, "binding_energy_eV": {"r²SCAN": 684.03, "RPBE": 683.97, "PBEsol": 684.03}, "shifts": [{"from": "free HfF4's F bonded to Hf", "eV": {"r²SCAN": -3.36, "RPBE": -3.43, "PBEsol": -3.29}, "initial-state_part_in_r²SCAN_eV": -0.44, "final-state_part_in_r²SCAN_eV": -2.92}], "in_r²SCAN": {"bader_charge_without_and_with_the_hole_e": [-0.73, -0.03], "species'_gain_of_bader_electrons_with_the_hole": 0.33, "correction_for_the_hole's_images_already_included_eV": -0.04}}, {"line": "F 1s", "atom": "F3", "which_is": "F in HfF4, bonded to Hf", "atoms_like_it_with_itself": 2, "bond_lengths_ang": {"Hf": [1.9]}, "height_over_the_clean_face's_outermost_heavy_atom_ang": 2.1, "binding_energy_eV": {"r²SCAN": 684.24, "RPBE": 684.24, "PBEsol": 684.22}, "shifts": [{"from": "free HfF4's F bonded to Hf", "eV": {"r²SCAN": -3.15, "RPBE": -3.16, "PBEsol": -3.1}, "initial-state_part_in_r²SCAN_eV": -0.89, "final-state_part_in_r²SCAN_eV": -2.26}], "in_r²SCAN": {"bader_charge_without_and_with_the_hole_e": [-0.69, 0.03], "species'_gain_of_bader_electrons_with_the_hole": 0.37, "range_of_the_like_atoms'_initial-state_shifts_from_this_one_eV": [0.0, 0.2], "correction_for_the_hole's_images_already_included_eV": -0.14}}, {"line": "Ru 3d5/2", "atom": "Ru4", "which_is": "surface Ru bonded to 9 Ru, and to F of the species", "atoms_like_it_with_itself": 2, "bond_lengths_ang": {"Ru": "2.58 to 2.74", "species F": [2.36]}, "height_over_the_clean_face's_outermost_heavy_atom_ang": -1.2, "binding_energy_eV": {"r²SCAN": 279.65, "RPBE": 279.66, "PBEsol": 279.7}, "shifts": [{"from": "the substrate's own line", "eV": {"r²SCAN": -0.35, "RPBE": -0.33, "PBEsol": -0.3}, "initial-state_part_in_r²SCAN_eV": -0.29, "final-state_part_in_r²SCAN_eV": -0.06}], "in_r²SCAN": {"bader_charge_without_and_with_the_hole_e": [0.15, -0.14], "correction_for_the_hole's_images_already_included_eV": 0.0}}, {"line": "O 1s", "atom": "O5", "which_is": "surface O bonded to 3 Ru, and to Hf of the species", "atoms_like_it_with_itself": 1, "bond_lengths_ang": {"Ru": [2.07, 2.07, 2.09], "species Hf": [2.17]}, "height_over_the_clean_face's_outermost_heavy_atom_ang": 0.1, "binding_energy_eV": {"r²SCAN": 530.5, "RPBE": 530.56, "PBEsol": 530.8}, "in_r²SCAN": {"bader_charge_without_and_with_the_hole_e": [-1.04, -0.73], "correction_for_the_hole's_images_already_included_eV": 0.0}}], "agreement_of_the_functionals": {"shifts_whose_sign_they_agree_on": 4, "shifts_whose_sign_they_disagree_on": 0, "their_mean_span": "0.09 eV, or 4% of the shifts' mean size"}, "clean_face's_top_atoms'_binding_energies_in_r²SCAN_eV": ["O bonded to 3 Ru, 0.0 Å deep: 530.12", "Ru bonded to O and 9 Ru, 1.1 Å deep: 280.10", "Ru bonded to 9 Ru, 1.2 Å deep: 279.49", "Ru bonded to 12 Ru, 3.2 Å deep: 280.20"], "structure": {"about": "In Å, with z along the outward normal. The atoms with lines are numbered, and the rest of the species and the slab's nearest atoms follow.", "cell_ang": [[10.788, 0.0, 0.0], [-5.394, 9.343, 0.0], [0.0, 0.0, 21.0]], "atoms": ["Hf1 0.00 0.00 0.00", "F2 0.98 -1.69 -0.54", "F3 -1.58 -0.91 0.52", "Ru4 1.35 -2.29 -2.79", "O5 1.34 0.77 -1.52", "F -0.97 1.70 -0.54", "F 0.93 0.53 1.55", "Ru 2.80 -0.03 -2.76", "Ru 1.38 2.43 -2.76", "Ru -0.03 -0.02 -2.89", "Ru -1.30 2.31 -2.79", "Ru 2.74 -1.54 -4.84", "Ru 1.38 -3.90 -4.82", "Ru 0.00 -1.56 -4.87", "Ru -1.34 -2.24 -2.77", "Ru 4.07 -2.23 -2.75", "Ru 0.11 -4.72 -2.75", "Ru 2.65 -4.70 -2.74", "Ru -2.60 -0.05 -2.77", "O -1.33 -3.88 -1.64", "O -4.01 0.77 -1.64", "O 4.08 -3.88 -1.64", "Ru 1.39 0.79 -4.93", "Ru 4.06 2.34 -2.85"]}, "run_times": ["the ground state of a slab in VASP, in PBEsol and then RPBE and then r²SCAN (73 atoms): 2,317 s on 16 vCPUs (AMD EPYC).", "a core hole of a slab in VASP, in PBEsol and then RPBE and then r²SCAN, 5 runs (73 atoms): 1,257 to 2,633 s each on 16 vCPUs (AMD EPYC, Intel Xeon)."]}